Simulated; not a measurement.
{"formula": "SiC", "space_group": "R3m", "property": "point defect", "of": {"defect": "C vacancy", "site": ["C", "3a", 0, 0, 0.3167]}, "method": {"name": "r²SCAN supercell at one k-point, searched from several starting structures in PBEsol, corrected for its size, and set against HSE06's band edges", "program": "VASP 6.6.1, with our DFT code for the band edges and the permittivity, and pydefect 0.10.1 for the correction", "known_error": "Seven anion vacancies' levels were 0.6 eV from measured ones on average; formation energies were 0.5 eV off for Schottky and Frenkel pairs, nearly all in halides, and a like calculation of neutral oxygen vacancies was 0.8 eV off."}, "notes": ["The remaining notes are on the crystal's structure and ground state.", "The gap in r²SCAN is typically 20 to 30% too narrow, by our tests."], "caution": "The crystal's structure or ground state is in some doubt; see the notes after the results.", "structure": {"cell": {"a": 3.078, "c": 37.775}, "sites": [["Si", "3a", 0, 0, 0], ["Si", "3a", 0, 0, 0.1334], ["Si", "3a", 0, 0, 0.2668], ["Si", "3a", 0, 0, 0.5334], ["Si", "3a", 0, 0, 0.7334], ["C", "3a", 0, 0, 0.05], ["C", "3a", 0, 0, 0.1833], ["C", "3a", 0, 0, 0.3167], ["C", "3a", 0, 0, 0.5835], ["C", "3a", 0, 0, 0.7835]], "relaxed_in": "r²SCAN", "starting_structure": "a calculated one from the Materials Project"}, "values": {"host_band_gap_eV": 2.85, "stable_charges": [2, 1, 0, -1], "transition_levels": [{"charges": "+2/+1", "above_valence_band_eV": 1.67, "below_conduction_band_eV": 1.19}, {"charges": "+1/0", "above_valence_band_eV": 1.9, "below_conduction_band_eV": 0.95}, {"charges": "0/-1", "above_valence_band_eV": 2.85, "below_conduction_band_eV": 0.0}], "formation_energy_with_fermi_level_at_valence_band_top_eV": {"+2": 0.72, "+1": 2.39, "0": 4.29, "-1": 7.14, "-2": 10.08}, "formation_energy_with_fermi_level_in_mid_gap_eV": 3.58, "growth_for_these_energies": {"favours_the_defect": "most", "chemical_potentials_from_elements_at_0_K_eV": {"C": -0.6}, "in_equilibrium_with": ["elemental Si"]}, "opposite_growth": {"chemical_potentials_from_elements_at_0_K_eV": {"C": 0.0}, "in_equilibrium_with": ["elemental C"], "adds_to_formation_energy_eV": 0.6}, "unpaired_electrons": {"+2": 0, "+1": 1, "0": 0, "-1": 1}, "capture_of_a_carrier": {"charge_before": 1, "captures": "hole", "zero_phonon_line_eV": 1.67, "relaxation_energy_eV": 0.59, "mean_phonon_energy_meV": 63, "huang_rhys_factor": 9.4, "classical_barrier_to_nonradiative_capture_eV": 0.49, "emission_peak_if_radiative_eV": 1.08, "emission_width_at_300_K_eV": 0.49}}, "ground_state": {"method": "r²SCAN", "program": "our DFT code", "energy_above_hull_meV_per_atom": 0, "magnetic_order": "none"}, "notes_on_the_results": {"notes": ["Charges from +4 to −2 were calculated, in a supercell of 120 atoms whose images lie 10.7 Å apart. There, at one mean-value k-point, away from Γ, VASP relaxed 20 defect structures with PBEsol, and then, with r²SCAN, the best at each charge that the defect held. A relaxation stops, often at its first step in the second functional, once it is predicted to gain under 4 meV more in the first or 8 meV in the second, and that gain is counted. One that runs out of steps may have up to 50 meV left. The size correction (after Kumagai and Oba) uses a static permittivity of 9.8 to 10.3 by axis. Of three sites it is on the one that is lowest at a charge of +4, by 0.04 and 0.15 eV in PBEsol. Its other charges were started only there, and on another site its levels may differ. Of the five sites that C has, only three were calculated.", "Aligned by the mean electrostatic potential, HSE06's valence-band top lies 0.49 eV below r²SCAN's, and its conduction-band bottom 0.03 eV above r²SCAN's, whose gap is 2.34 eV with the supercell's settings. Unless it is said below, a deep level stays put while those edges move, so its depth changes by that edge's shift.", "At a charge of +2, its 4 nearest Si (at first 1.89 Å away) move about 0.15 Å outwards. At a charge of +1, with one unpaired electron and 55% of the atoms' spin on four Si, its 4 nearest Si (at first 1.89 Å away) move about 0.05 Å outwards. At a charge of 0, its 4 nearest Si (at first 1.89 Å away) move about 0.05 Å inwards. At a charge of −1, with one unpaired electron and 53% of the atoms' spin on two Si, its 4 nearest Si (at first 1.89 Å away) move about 0.1 Å inwards.", "At a charge of −2 it or the atoms near it can rearrange, but the best such structure that was found misses being stable by 0.09 eV where it comes nearest: its 4 nearest Si (at first 1.89 Å away) move by up to 0.6 Å inwards.", "At a charge of +1 the defect can capture a hole from the valence-band top, which frees 1.67 eV. The atoms then move, by 1.6 amu^½ Å in mass-weighted distance, and give 0.59 eV to phonons, so the emission peaks at 1.08 eV. Of that relaxation, 0.10 eV is the correction for the cell's size, mostly for the ions' polarisation beyond it. The motion and its forces are only those within the cell. By the forces that set off that motion, the phonons' mean energy is 63 meV, and so the Huang–Rhys factor is 9.4. That makes the band 0.45 eV wide at half its height in the cold, and 0.49 eV at 300 K. The two states' parabolas cross 0.49 eV up, which is the classical barrier to capture without light. Any error in HSE06's gap passes into these energies. Stiff modes rule the phonons' mean energy, so the Huang–Rhys factor is a lower bound. In our tests in GaN, this method's emission peaks were 0.15 to 0.9 eV too low.", "The level (0/−1) lies inside r²SCAN's own conduction band, and would leave the gap if it moved with that edge to HSE06's. The level (0/−1) lies so near the conduction-band bottom that the charge −1 may not be stable. The charge +1 is stable by only 0.12 eV, which is within this method's error, so it may not be stable at all. HSE06 often makes so wide a gap too narrow, by a few tenths of an eV or, in the widest, by over 2 eV, so levels may lie further from one edge or both than is given, and one just inside the true gap may be missed. The edges' error also passes into the formation energies of charged states, and of those with a shallow or localised carrier.", "The remaining notes are on the crystal's structure and ground state.", "Another structure of this formula is level with the crystal within the error of its estimate. The estimate rests on a stored DFT result in VASP's r²SCAN, shifted by a fit to the scale of our DFT code's r²SCAN. Only the shift depends on a structure that a learned potential relaxed."]}, "run_times": {"this_property": ["Our DFT code, r²SCAN single point (10 atoms, 121 k-points): 5 s on 4 vCPUs (AMD EPYC).", "Our DFT code, HSE06 single point with band energies (10 atoms, 121 k-points, bands at 2 k-points): 2.6 min on 16 vCPUs (AMD EPYC).", "Our DFT code, r²SCAN single point with band energies (10 atoms, 200 k-points, bands at 4 k-points): 7 s on 4 vCPUs (AMD EPYC).", "Our DFT code, r²SCAN DFPT Γ-point phonons, permittivity and Born charges with their ground state (10 atoms, 121 k-points, 256-point k-mesh for the density and further k-points of its own for the field's response): 18 s on 16 vCPUs (AMD EPYC).", "pydefect, finite-size charge corrections, 23 runs: 1 to 2 s each on 4 vCPUs, summing to 44 s.", "Its runs, timed or not, include those on the perfect crystal, and any on an element, but not those behind its hull of competing phases."]}}